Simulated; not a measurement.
{"formula": "Ca3HfZr2N6", "space_group": "C2/m", "property": "elastic stiffness", "method": {"name": "r²SCAN, from the stresses under strains of about 1% with the atoms relaxed, at 0 K", "program": "dft", "known_error": "In our tests of r²SCAN on semiconductors and insulators without moments, the bulk modulus was typically 6% from the measured one (167 crystals), and the shear modulus 4%, mostly too high (57)."}, "notes": ["The constants are the independent ones, in Voigt's notation, with x along a and y in the plane of a and b.", "The first three moduli are a polycrystal's, as Hill's means of Reuss's and Voigt's bounds, and they give the sound speeds and the Debye temperature. The hydrostatic bulk modulus is a single crystal's, in the limit of zero pressure. The minimum conductivity is Cahill's estimate of what vibrations alone would carry in the same solid fully disordered, at high temperature, and isn't the crystal's.", "An elastically stable crystal can still have unstable vibrations.", "The values leave out spin–orbit coupling."], "values": {"bulk_modulus_GPa": 177, "shear_modulus_GPa": 136, "young_modulus_GPa": 325, "poisson_ratio": 0.19, "elastically_stable": true, "elastic_constants_GPa": {"C11": 341, "C12": 77.1, "C13": 103, "C22": 386, "C23": 84.4, "C33": 341, "C44": 138, "C55": 149, "C66": 129, "C15": 3.6, "C25": 7.7, "C35": 11.4, "C46": 14.5}, "density_g_per_cm3": 5.93, "hydrostatic_bulk_modulus_GPa": 177, "bulk_modulus_bounds_GPa": [177, 177], "shear_modulus_bounds_GPa": [135, 137], "universal_anisotropy_index": 0.07, "bulk_over_shear_modulus": 1.3, "young_moduli_along_x_y_z_GPa": [302, 357, 299], "linear_compressibilities_along_x_y_z_per_TPa": [1.96, 1.79, 1.91], "longitudinal_sound_speed_km_per_s": 7.77, "transverse_sound_speed_km_per_s": 4.79, "mean_sound_speed_km_per_s": 5.28, "debye_temperature_K": 665, "minimum_lattice_thermal_conductivity_W_per_m_K": 1.7}, "structure": {"cell": {"a": 14.691, "b": 3.3, "c": 6.767, "beta": 105.31}, "sites": [["Ca", "2a", 0, 0, 0], ["Ca", "4i", 0.3335, 0, 0.6664], ["Hf", "2c", 0, 0, 0.5], ["Zr", "4i", 0.3337, 0, 0.1672], ["N", "4i", 0.1578, 0, 0.6016], ["N", "4i", 0.1744, 0, 0.0638], ["N", "4i", 0.4927, 0, 0.2718]], "relaxed_in": "r²SCAN", "starting_structure": "a calculated one from the Alexandria database"}, "ground_state": {"method": "r²SCAN", "program": "dft", "energy_above_hull_meV_per_atom": 1, "magnetic_order": "none"}, "notes_on_the_results": {"notes": ["The remaining notes are on the crystal's structure and ground state.", "At its size, the gap in r²SCAN is typically 20 to 40% too narrow, by our tests, and can be under half the real one."]}, "run_times": {"this_property": ["r²SCAN relaxation in a fixed cell for the elastic constants, 8 runs (12 atoms, 405 k-points): from 21 s (4 steps) to 40 s (3 steps) on 16 vCPUs (AMD EPYC), summing to 4.0 min."]}}